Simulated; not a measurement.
{"formula": "CuIrS2", "space_group": "P2/m", "property": "spin–orbit splittings at the band edges", "method": {"name": "r²SCAN with spin–orbit coupling", "program": "dft", "known_error": "In our tests on 11 semiconductors with no atom heavier than tellurium, r²SCAN's split-off energies were typically 5% under the measured ones (in Carrier and Wei, arXiv:cond-mat/0403409), while its gaps are usually too narrow, and its spin splittings have had only one test against measurement (Sakano et al., arXiv:1205.3005)."}, "notes": ["The bands, and so the gap, were made self-consistent with spin–orbit coupling, with no atom moved.", "The crystal has an inversion, which with time reversal keeps every level twofold, so no band's spins are split.", "Coordinates of k are in the reciprocal axes of the conventional cell.", "The remaining notes are on the crystal's structure and ground state.", "r²SCAN puts Cu's and Ag's filled d levels too high, so such a compound's gap is typically 0.6 to 1.1 eV too narrow, and can close."], "values": {"r²SCAN_gap_without_the_coupling_eV": 0.2, "r²SCAN_gap_with_the_coupling_eV": 0.26, "valence_top_at": "near k = (0.4, 0.01, 0.3)", "conduction_bottom_at": "zone-boundary point k = (0, 0.5, 0)", "valence_spin_splitting_meV": 0, "valence_spin_splitting_coefficient_α_eV_Å": 0, "conduction_spin_splitting_meV": 0, "conduction_spin_splitting_coefficient_α_eV_Å": 0}, "structure": {"cell": {"a": 6.173, "b": 3.582, "c": 6.281, "beta": 104.88}, "sites": [["Cu", "2m", 0.4442, 0, 0.1964], ["Ir", "1a", 0, 0, 0], ["Ir", "1f", 0, 0.5, 0.5], ["S", "2m", 0.193, 0, 0.7156], ["S", "2n", 0.2054, 0.5, 0.2269]], "relaxed_in": "r²SCAN", "starting_structure": "a calculated one from the Alexandria database"}, "ground_state": {"method": "r²SCAN", "program": "dft", "energy_above_hull_meV_per_atom": 87, "magnetic_order": "none"}, "notes_on_the_results": {"notes": ["Without the coupling, neither edge is a threefold level that lies clear of the other bands, so no split-off energy is given."]}, "run_times": {"this_property": ["r²SCAN+SOC single point with band energies (8 atoms, 120 k-points, with a search for the band edges over many further k-points): 17 s on 16 vCPUs (Intel Xeon)."]}}